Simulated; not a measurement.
{"formula": "FeCu5", "space_group": "C2/m", "property": "magnetic moments under pressure", "method": {"name": "r²SCAN, from cells of slightly less and more volume with the shape and atoms relaxed, at 0 K", "program": "dft", "known_error": "In our tests of r²SCAN on three strongly magnetic metals, the net moment's fall with pressure was within 12% of the measured one in two of them, but three times too small in YFe₂, and in 29 crystals whose d ln m/d ln V was 1 or more, another meta-GGA found no magnetic order in half, and typically differed by a factor of two in the rest."}, "notes": ["The remaining notes are on the crystal's structure and ground state.", "r²SCAN puts the magnetic metals Cr, Fe and Co too low in energy beside many of their compounds, so one that has been made can seem unstable, most of all where that element is among its competing phases.", "r²SCAN can give a metal moments that are too large, or that the real one lacks, and can choose the wrong order."], "values": {"log_moment_slope_with_log_volume": 0.47, "hydrostatic_bulk_modulus_GPa": 160}, "structure": {"cell": {"a": 11.142, "b": 2.511, "c": 5.109, "beta": 103.18}, "sites": [["Fe", "2a", 0, 0, 0], ["Cu", "2c", 0, 0, 0.5], ["Cu", "4i", 0.3321, 0, 0.1673], ["Cu", "4i", 0.3336, 0, 0.6644]], "relaxed_in": "r²SCAN", "starting_structure": "a calculated one from the Alexandria database"}, "ground_state": {"method": "r²SCAN", "program": "dft", "energy_above_hull_meV_per_atom": 85, "magnetic_order": "antiferromagnetic"}, "notes_on_the_results": {"notes": ["With 2% less and more volume (steps of 0.02 in ln V), and the shape and atoms relaxed, in the same magnetic order, the pressure changes by +3.35 and −3.04 GPa, which is a bulk modulus of 160 GPa. Each 1% of volume changes a by 0.32%, b by 0.33% and c by 0.34%, and the angles too.", "The integral of the spin density's size, which is 0.59 μB per atom, changes by −0.96% when squeezed and by +0.91% when stretched, so d ln m/d ln V is 0.47."]}, "run_times": {"this_property": ["r²SCAN relaxation in a fixed cell, 9 runs (12 atoms, 735 k-points, spin-polarised): from 50 s (1 step) to 2.2 min (3 steps) on 16 vCPUs (Intel Xeon), summing to 14 min."]}}